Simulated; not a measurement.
{"formula": "HfCoZn11", "space_group": "C2/m", "property": "Bader charges", "method": {"name": "r²SCAN, with Bader's analysis of the density", "program": "our DFT code", "known_error": "In our tests on over 100 crystals, our DFT code's and VASP's mean charges of an element differed by 0.01 e in the median, and by about 0.3 e at most, in perchlorates, where our DFT code's match a calculation with all the electrons."}, "notes": ["Sites are numbered by element in the order of the structure's list, and are given only where an element's atoms differ by 0.05 e or more.", "A Bader charge is not an oxidation state: in a salt it's usually smaller, and in an alloy it also counts how the atoms share the space.", "Our own script averages the atoms' charges, and gives any maximum of the density on a bond between two like atoms of a non-metal or metalloid to those atoms.", "Electrons between the atoms, as in an electride, count as an atom's unless the density has a maximum there.", "The values leave out spin–orbit coupling.", "The remaining notes are on the crystal's structure and ground state.", "r²SCAN puts the magnetic metals Cr, Fe and Co too low in energy beside many of their compounds, so one that has been made can seem unstable, most of all where that element is among its competing phases.", "r²SCAN can give a metal moments that are too large, or that the real one lacks, and can choose the wrong order."], "caution": "The crystal's structure or ground state is in some doubt; see the notes after the results.", "structure": {"cell": {"a": 4.993, "b": 12.261, "c": 6.484, "beta": 112.12}, "sites": [["Hf", "2a", 0, 0, 0], ["Co", "2c", 0, 0, 0.5], ["Zn", "2d", 0, 0.5, 0.5], ["Zn", "4e", 0.25, 0.25, 0], ["Zn", "8j", 0.1132, 0.3956, 0.2145], ["Zn", "8j", 0.1614, 0.1707, 0.3557]], "relaxed_in": "r²SCAN", "starting_structure": "a calculated one from the Alexandria database"}, "values": {"mean_charges_e": {"Hf": 1.51, "Co": -0.35, "Zn": -0.11}, "charges_of_unlike_sites_e": {"Zn1": -0.07, "Zn2": -0.15, "Zn3": -0.15, "Zn4": -0.05}, "mean_basin_volumes_Å3": {"Hf": 16.1, "Co": 13.0, "Zn": 14.1}}, "ground_state": {"method": "r²SCAN", "program": "our DFT code", "energy_above_hull_meV_per_atom": 21, "magnetic_order": "ferromagnetic", "kind_of_order_is_decided_in_this_method": false}, "notes_on_the_results": {"notes": ["The remaining notes are on the crystal's structure and ground state.", "The magnetic order is undecided, since the lowest states are too close to rank with confidence."]}, "run_times": {"this_property": ["Our DFT code, r²SCAN single point with Bader charges (13 atoms, 480 k-points, spin-polarised): 94 s on 16 vCPUs (AMD EPYC)."]}}